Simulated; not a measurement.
{"formula": "Tl2H2S", "space_group": "C2/m", "property": "effective masses", "method": {"name": "r²SCAN+rVV10 without spin–orbit coupling or phonons, as the bare bands' conductivity masses, averaged over each edge's carriers at 300 K", "program": "The DFT code and BoltzTraP2 26.3.1", "known_error": "In our tests against HSE06 with spin–orbit coupling, r²SCAN's mean masses were 8% off for the electrons of 12 semiconductors and 13% off for the holes of nine, which were mostly too light."}, "notes": ["The layers lie in the ab plane.", "A carrier's mass is the harmonic mean over directions.", "The distance to the next band is the least at one k-point, among the states within 0.1 eV of the edge.", "Spin–orbit coupling on its heavy atoms can change the masses markedly.", "Coordinates of k are in the reciprocal axes of the conventional cell.", "The remaining notes are on the crystal's structure and ground state.", "The gap in r²SCAN+rVV10 is typically 20 to 30% too narrow, by our tests.", "With spin–orbit coupling a gap in r²SCAN+rVV10 is usually too narrow, so it needn't be nearer the real one than the gap without."], "structure": {"cell": {"a": 6.895, "b": 3.986, "c": 9.838, "beta": 101.73}, "sites": [["Tl", "4i", 0.2803, 0, 0.8186], ["H", "4i", 0.4741, 0, 0.5298], ["S", "2a", 0, 0, 0]], "relaxed_in": "r²SCAN+rVV10", "starting_structure": "a calculated one from the Alexandria database"}, "values": {"electron_mass_mₑ": 0.34, "electron_masses_by_direction_mₑ": {"at 6° from a": 0.2, "along b": 0.37, "at 6° from the normal to the ab plane": 1.0}, "electron_mass_within_layers_mₑ": 0.26, "electron_density_of_states_mass_mₑ": 0.48, "effective_density_of_conduction_states_at_300_K_per_cm3": 8.4e+18, "conduction_bottom_at": "zone-boundary point k = (1, 0, −0.5)", "distance_to_the_next_conduction_band_eV": 1.8, "hole_mass_mₑ": 1.9, "hole_masses_by_direction_mₑ": {"at 5° from c": 0.98, "at 5° from the normal to the bc plane": 3.7, "along b": 3.9}, "hole_mass_within_layers_mₑ": 3.7, "hole_density_of_states_mass_mₑ": 3.2, "effective_density_of_valence_states_at_300_K_per_cm3": 1.4e+20, "valence_top_at": "zone-boundary point k = (0, 0, 0.5)", "distance_to_the_next_valence_band_eV": 0.57}, "ground_state": {"method": "r²SCAN+rVV10", "program": "dft", "energy_above_hull_meV_per_atom": 49, "magnetic_order": "none"}, "run_times": {"this_property": ["r²SCAN+rVV10 single point with band energies (5 atoms, 72 k-points, bands at 125 k-points): 10 s on 4 vCPUs (Intel Xeon).", "r²SCAN+rVV10 single point with band energies, 4 runs (5 atoms, 72 k-points): from 5 s (bands at 262 k-points) to 8 s (bands at 300 k-points) on 16 vCPUs, summing to 25 s.", "BoltzTraP2, band interpolation and Boltzmann transport (5 atoms, 2 bands, 647 irreducible k-points): 11 s on 4 vCPUs (Intel Xeon).", "Together these used 8.1 vCPU-minutes."]}}